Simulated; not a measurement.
{"formula": "Ca2PdIn", "space_group": "P4/mmm", "property": "relaxed structure and formation energy", "method": {"name": "r²SCAN", "program": "dft", "known_error": "On alloys and other crystals with few anions or none in our tests, it missed measured formation enthalpies by 0.05 eV per atom and volumes by 1.5% on average. Its competing phases and elements may have used any of our builds. Put on one zero, their energies agreed within 0.13 meV per atom in nine of ten, but about one magnetic run in fifty ended in another state."}, "notes": ["A learned potential took the relaxation's first steps, and DFT finished it. No distortion of lower symmetry was looked for, except any that an order of spins or orbitals brings, so the crystal may be unstable against one.", "The hull is built from a list of measured and predicted phases of these elements, in the same method. Most of those were relaxed by a learned potential and then loosely by DFT, which in a few left the potential's cell as it was.", "In our tests the cohesive energies of 22 transition metals missed by 0.4 eV per atom on average, and a compound carries its elements' errors in proportion.", "The states at the Fermi level are averaged over about 0.1 eV.", "The formation energy is relative to fcc Ca, fcc Pd (ferromagnetic in r²SCAN, unlike the real metal; the moments lower that metal by about 10 meV per Pd atom) and tetragonal In.", "Our list of phases has no other structure of this formula, so none was compared."], "values": {"formation_energy_eV_per_atom": -0.596, "energy_above_hull_meV_per_atom": 69, "cohesive_energy_eV_per_atom": 3.26, "band_gap_eV": 0.0, "states_at_fermi_level_per_eV_per_atom": 0.45, "unenhanced_sommerfeld_coefficient_mJ_per_K2_per_mol_of_atoms": 1.05, "density_g_per_cm3": 5.04, "volume_Å3_per_atom": 24.8, "magnetic_order": "none", "dimensions_of_bonding": 3, "is_polar": false, "nearest_neighbours_Å": {"Ca–Pd": 3.06, "Ca–In": 3.32}, "neighbours": {"Ca": "4 Pd at 3.06 Å, 4 In at 3.32 Å and 5 Ca (1 at 3.43 and 4 at 3.58 Å)", "Pd": "8 Ca at 3.06 Å and 4 Pd at 3.58 Å", "In": "8 Ca at 3.32 Å and 4 In at 3.58 Å"}, "shortest_distances_of_other_pairs_Å": {"Pd–In": 3.87}, "lowest_mixture_of_other_formulas": [{"formula": "Ca2Pd2In", "space_group": "C2/c", "share_of_atoms": 0.417, "formation_energy_eV_per_atom": -0.768, "structure_is_from": "the Materials Project"}, {"formula": "Ca5Pd2In", "space_group": "I4/mcm", "share_of_atoms": 0.333, "formation_energy_eV_per_atom": -0.594, "structure_is_from": "Alexandria"}, {"formula": "CaIn", "space_group": "I4/mmm", "share_of_atoms": 0.25, "formation_energy_eV_per_atom": -0.586, "structure_is_from": "the Materials Project"}], "energy_above_that_mixture_meV_per_atom": 69}, "structure": {"cell": {"a": 3.578, "c": 7.749}, "sites": [["Ca", "2g", 0, 0, 0.2216], ["Pd", "1c", 0.5, 0.5, 0], ["In", "1d", 0.5, 0.5, 0.5]], "relaxed_in": "r²SCAN", "before_relaxation": {"source": "a calculated one from the Alexandria database", "space_group": "P4/mmm", "cell": {"a": 3.579, "c": 7.92}, "sites": [["Ca", "2g", 0, 0, 0.2169], ["Pd", "1c", 0.5, 0.5, 0], ["In", "1d", 0.5, 0.5, 0.5]]}}, "notes_on_the_results": {"notes": ["No lower state came from starting with parallel or opposed spins."]}, "run_times": {"relaxation_and_ground_state": ["The learned potential PET-MAD, first guess at the structure, which DFT may not use (4 atoms): 13 s on 4 vCPUs (Intel Xeon).", "r²SCAN single point, 11 runs: from 6 s (4 atoms, 300 k-points, light settings) to 27 s (8 atoms, 192 k-points, spin-polarised, light settings) on 4 vCPUs (Intel Xeon), summing to 2.5 min.", "r²SCAN relaxation (4 atoms, 384 k-points, 7 steps): 18 s on 4 vCPUs (Intel Xeon).", "r²SCAN relaxation (4 atoms, 2,028 k-points, 6 steps): 14 s on 16 vCPUs (Intel Xeon).", "r²SCAN single point with band energies (4 atoms, 432 k-points, bands at 205 k-points): 21 s on 4 vCPUs (Intel Xeon).", "Together these used 17 vCPU-minutes."]}}